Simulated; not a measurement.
{"material": "amorphous Y₀.₆Si₀.₄O₁.₇ on GaN", "family": "amorphous insulators on GaN and silicon carbide", "design": {"channel": "GaN", "host": "Y", "guest": "Si", "share": 0.4, "nitrogen": 0}, "what": "one periodic stack of amorphous Y₀.₆Si₀.₄O₁.₇ and GaN(0001), with two interfaces", "formula": "Ga120Y24H18N120O77Si16", "method": "Quenched from the melt with the learned potential PET-MAD, and partly relaxed in r²SCAN with the channel's inner planes held. The barriers use this stack's line-up, HSE06 edges for the channel, and dielectric-dependent PBE0 edges for the vibrating glass. The channel is two mirrored halves, whose backs are capped with hydrogen and face each other across a gap.", "check_against_measurements": {"summary": "Barriers for holes were compared with 18 photoemission values from three groups, mostly of simple oxides on GaN. A change of insulator within one group's values was 0.63 eV off, against 1.03 eV for predicting no change, but among the metal oxides alone it was hardly better than predicting no change. Barriers for electrons failed the same check (1.6 eV off, no better than no change), and oxynitrides, the interface's own dipole and the other properties are unchecked.", "properties": {"barrier for holes": {"bar": "missed, with an error in a change of 0.63 eV, where 0.5 was allowed and predicting no change gives 1.03", "least_change_taken_as_resolved": "0.65 eV"}}, "failed": {"barrier for electrons": "an error in a change of 1.63 eV, against a bar of 0.50 and 1.60 for predicting no change"}}, "known_limit": "Against 12 measured cases on GaN and SiC, ten of this method's conduction edges were within about 0.8 eV, as often high as low. MgO's was about 3 eV too low, and that of an oxide of Al and Ti 1.5 eV too high. So a change in the barrier for electrons between insulators was no better than predicting none.", "caveats": ["By our own rule, a cell is partly crystallised if its cations' strongest Bragg peak is over half a perfect crystal's. Glassy ones have 0.15 to 0.4 of it, and some lie between.", "The hybrid's gaps of these glasses can miss those of real films by about 2 eV either way. Silica's is 9.9 eV against a measured 8.9 (Afanas'ev and Stesmans, 2000), and MgO's barriers on GaN are 2.3 eV for holes and 0.1 for electrons, against a measured 1.2 and 2.8 (Supardan and colleagues, 2019)."], "quench_ps": 13.8, "partly_crystallised": false, "strongest_bragg_peak_of_the_cations": 0.24, "barriers_ev": {"electrons": 2.091, "holes": 1.662}, "r2scan_gap_at_one_k_point_ev": 2.32, "largest_force_left_ev_angstrom": 0.124, "structure_from_learned_potential": {"lattice_angstrom": [[9.567, 5.524, 0.0], [-9.567, 5.524, 0.0], [0.0, 0.0, 46.066]], "sites_fractional": [["Ga", 0.9953, 0.4962, 0.6079], ["Ga", 0.1624, 0.8283, 0.6061], ["Ga", 0.0025, 0.9976, 0.6093], ["Ga", 0.1612, 0.3307, 0.61], ["Ga", 0.3265, 0.662, 0.6106], ["Ga", 0.3306, 0.1656, 0.6063], ["Ga", 0.4956, 0.4986, 0.6075], ["Ga", 0.6624, 0.8267, 0.6123], ["Ga", 0.499, 0.9981, 0.6017], ["Ga", 0.6631, 0.3334, 0.6112], ["Ga", 0.8303, 0.6647, 0.6092], ["Ga", 0.8327, 0.1653, 0.6131], ["N", 0.1642, 0.6636, 0.5944], ["N", 0.3317, 0.9978, 0.5936], ["N", 0.1647, 0.1662, 0.5944], ["N", 0.3269, 0.4979, 0.5951], ["N", 0.4971, 0.8291, 0.5959], ["N", 0.4984, 0.331, 0.5949], ["N", 0.6635, 0.6659, 0.5951], ["N", 0.8313, 0.9967, 0.5981], ["N", 0.6668, 0.167, 0.5963], ["N", 0.8271, 0.4966, 0.5951], ["N", 0.9972, 0.8304, 0.594], ["N", 0.9934, 0.3275, 0.5952], ["Ga", 0.1666, 0.6657, 0.5524], ["Ga", 0.3321, 0.9998, 0.5511], ["Ga", 0.1657, 0.167, 0.5525], ["Ga", 0.3317, 0.4992, 0.553], ["Ga", 0.4998, 0.8304, 0.5526], ["Ga", 0.5008, 0.3336, 0.5526], ["Ga", 0.6668, 0.6671, 0.553], ["Ga", 0.8329, 0.9998, 0.5543], ["Ga", 0.6696, 0.1694, 0.5528], ["Ga", 0.8325, 0.5, 0.553], ["Ga", 0.9988, 0.8329, 0.5523], ["Ga", 0.9992, 0.3321, 0.5532], ["N", 0.0, 0.5, 0.5388], ["N", 0.1667, 0.8333, 0.5388], ["N", 0.0, 0.0, 0.5388], ["N", 0.1667, 0.3333, 0.5388], ["N", 0.3333, 0.6667, 0.5388], ["N", 0.3333, 0.1667, 0.5388], ["N", 0.5, 0.5, 0.5388], ["N", 0.6667, 0.8333, 0.5388], ["N", 0.5, 0.0, 0.5388], ["N", 0.6667, 0.3333, 0.5388], ["N", 0.8333, 0.6667, 0.5388], ["N", 0.8333, 0.1667, 0.5388], ["Ga", 0.0, 0.5, 0.4963], ["Ga", 0.1667, 0.8333, 0.4963], ["Ga", 0.0, 0.0, 0.4963], ["Ga", 0.1667, 0.3333, 0.4963], ["Ga", 0.3333, 0.6667, 0.4963], ["Ga", 0.3333, 0.1667, 0.4963], ["Ga", 0.5, 0.5, 0.4963], ["Ga", 0.6667, 0.8333, 0.4963], ["Ga", 0.5, 0.0, 0.4963], ["Ga", 0.6667, 0.3333, 0.4963], ["Ga", 0.8333, 0.6667, 0.4963], ["Ga", 0.8333, 0.1667, 0.4963], ["N", 0.1667, 0.6667, 0.4824], ["N", 0.3333, 1.0, 0.4824], ["N", 0.1667, 0.1667, 0.4824], ["N", 0.3333, 0.5, 0.4824], ["N", 0.5, 0.8333, 0.4824], ["N", 0.5, 0.3333, 0.4824], ["N", 0.6667, 0.6667, 0.4824], ["N", 0.8333, 1.0, 0.4824], ["N", 0.6667, 0.1667, 0.4824], ["N", 0.8333, 0.5, 0.4824], ["N", 0.0, 0.8333, 0.4824], ["N", 1.0, 0.3333, 0.4824], ["Ga", 0.1667, 0.6667, 0.4399], ["Ga", 0.3333, 1.0, 0.4399], ["Ga", 0.1667, 0.1667, 0.4399], ["Ga", 0.3333, 0.5, 0.4399], ["Ga", 0.5, 0.8333, 0.4399], ["Ga", 0.5, 0.3333, 0.4399], ["Ga", 0.6667, 0.6667, 0.4399], ["Ga", 0.8333, 1.0, 0.4399], ["Ga", 0.6667, 0.1667, 0.4399], ["Ga", 0.8333, 0.5, 0.4399], ["Ga", 0.0, 0.8333, 0.4399], ["Ga", 1.0, 0.3333, 0.4399], ["N", 0.0, 0.5, 0.426], ["N", 0.1667, 0.8333, 0.426], ["N", 0.0, 0.0, 0.426], ["N", 0.1667, 0.3333, 0.426], ["N", 0.3333, 0.6667, 0.426], ["N", 0.3333, 0.1667, 0.426], ["N", 0.5, 0.5, 0.426], ["N", 0.6667, 0.8333, 0.426], ["N", 0.5, 0.0, 0.426], ["N", 0.6667, 0.3333, 0.426], ["N", 0.8333, 0.6667, 0.426], ["N", 0.8333, 0.1667, 0.426], ["Ga", 0.0, 0.5, 0.3836], ["Ga", 0.1667, 0.8333, 0.3836], ["Ga", 0.0, 0.0, 0.3836], ["Ga", 0.1667, 0.3333, 0.3836], ["Ga", 0.3333, 0.6667, 0.3836], ["Ga", 0.3333, 0.1667, 0.3836], ["Ga", 0.5, 0.5, 0.3836], ["Ga", 0.6667, 0.8333, 0.3836], ["Ga", 0.5, 0.0, 0.3836], ["Ga", 0.6667, 0.3333, 0.3836], ["Ga", 0.8333, 0.6667, 0.3836], ["Ga", 0.8333, 0.1667, 0.3836], ["N", 0.1667, 0.6667, 0.3697], ["N", 0.3333, 1.0, 0.3697], ["N", 0.1667, 0.1667, 0.3697], ["N", 0.3333, 0.5, 0.3697], ["N", 0.5, 0.8333, 0.3697], ["N", 0.5, 0.3333, 0.3697], ["N", 0.6667, 0.6667, 0.3697], ["N", 0.8333, 1.0, 0.3697], ["N", 0.6667, 0.1667, 0.3697], ["N", 0.8333, 0.5, 0.3697], ["N", 0.0, 0.8333, 0.3697], ["N", 1.0, 0.3333, 0.3697], ["H", 0.3333, 1.0, 0.3475], ["H", 0.1667, 0.1667, 0.3475], ["H", 0.3333, 0.5, 0.3475], ["H", 0.5, 0.8333, 0.3475], ["H", 0.6667, 0.6667, 0.3475], ["H", 0.6667, 0.1667, 0.3475], ["H", 0.8333, 0.5, 0.3475], ["H", 0.0, 0.8333, 0.3475], ["H", 1.0, 0.3333, 0.3475], ["Ga", 0.9998, 0.5004, 0.0008], ["Ga", 0.1694, 0.8326, 0.0004], ["Ga", 0.0074, 0.0074, 0.0022], ["Ga", 0.1739, 0.3385, 0.9977], ["Ga", 0.3348, 0.6715, 0.9952], ["Ga", 0.3354, 0.1665, 0.9975], ["Ga", 0.5045, 0.5073, 0.0016], ["Ga", 0.6737, 0.8413, 0.0005], ["Ga", 0.509, 0.0106, 0.998], ["Ga", 0.6651, 0.3431, 0.0019], ["Ga", 0.8369, 0.6752, 0.0022], ["Ga", 0.8388, 0.1721, 0.004], ["N", 0.1691, 0.6655, 0.0136], ["N", 0.337, 0.0002, 0.0127], ["N", 0.1757, 0.1734, 0.0138], ["N", 0.3394, 0.5104, 0.0133], ["N", 0.5035, 0.84, 0.0114], ["N", 0.4965, 0.3353, 0.0142], ["N", 0.6713, 0.6745, 0.0147], ["N", 0.8375, 0.0051, 0.0162], ["N", 0.6715, 0.1769, 0.0141], ["N", 0.8347, 0.5056, 0.0148], ["N", 0.0065, 0.8394, 0.0148], ["N", 0.0064, 0.339, 0.0141], ["Ga", 0.1681, 0.6664, 0.0559], ["Ga", 0.3339, 0.0003, 0.0555], ["Ga", 0.169, 0.1686, 0.0559], ["Ga", 0.3337, 0.502, 0.0554], ["Ga", 0.4994, 0.8336, 0.0549], ["Ga", 0.4983, 0.3329, 0.0565], ["Ga", 0.6672, 0.6678, 0.0569], ["Ga", 0.8337, 0.9998, 0.0575], ["Ga", 0.6665, 0.1673, 0.0566], ["Ga", 0.8338, 0.5006, 0.0569], ["Ga", 0.0015, 0.8344, 0.0568], ["Ga", 0.0023, 0.3349, 0.0565], ["N", 0.0, 0.5, 0.0703], ["N", 0.1667, 0.8333, 0.0703], ["N", 0.0, 0.0, 0.0703], ["N", 0.1667, 0.3333, 0.0703], ["N", 0.3333, 0.6667, 0.0703], ["N", 0.3333, 0.1667, 0.0703], ["N", 0.5, 0.5, 0.0703], ["N", 0.6667, 0.8333, 0.0703], ["N", 0.5, 0.0, 0.0703], ["N", 0.6667, 0.3333, 0.0703], ["N", 0.8333, 0.6667, 0.0703], ["N", 0.8333, 0.1667, 0.0703], ["Ga", 0.0, 0.5, 0.1128], ["Ga", 0.1667, 0.8333, 0.1128], ["Ga", 0.0, 0.0, 0.1128], ["Ga", 0.1667, 0.3333, 0.1128], ["Ga", 0.3333, 0.6667, 0.1128], ["Ga", 0.3333, 0.1667, 0.1128], ["Ga", 0.5, 0.5, 0.1128], ["Ga", 0.6667, 0.8333, 0.1128], ["Ga", 0.5, 0.0, 0.1128], ["Ga", 0.6667, 0.3333, 0.1128], ["Ga", 0.8333, 0.6667, 0.1128], ["Ga", 0.8333, 0.1667, 0.1128], ["N", 0.1667, 0.6667, 0.1267], ["N", 0.3333, 1.0, 0.1267], ["N", 0.1667, 0.1667, 0.1267], ["N", 0.3333, 0.5, 0.1267], ["N", 0.5, 0.8333, 0.1267], ["N", 0.5, 0.3333, 0.1267], ["N", 0.6667, 0.6667, 0.1267], ["N", 0.8333, 1.0, 0.1267], ["N", 0.6667, 0.1667, 0.1267], ["N", 0.8333, 0.5, 0.1267], ["N", 0.0, 0.8333, 0.1267], ["N", 1.0, 0.3333, 0.1267], ["Ga", 0.1667, 0.6667, 0.1691], ["Ga", 0.3333, 1.0, 0.1691], ["Ga", 0.1667, 0.1667, 0.1691], ["Ga", 0.3333, 0.5, 0.1691], ["Ga", 0.5, 0.8333, 0.1691], ["Ga", 0.5, 0.3333, 0.1691], ["Ga", 0.6667, 0.6667, 0.1691], ["Ga", 0.8333, 1.0, 0.1691], ["Ga", 0.6667, 0.1667, 0.1691], ["Ga", 0.8333, 0.5, 0.1691], ["Ga", 0.0, 0.8333, 0.1691], ["Ga", 1.0, 0.3333, 0.1691], ["N", 0.0, 0.5, 0.183], ["N", 0.1667, 0.8333, 0.183], ["N", 0.0, 0.0, 0.183], ["N", 0.1667, 0.3333, 0.183], ["N", 0.3333, 0.6667, 0.183], ["N", 0.3333, 0.1667, 0.183], ["N", 0.5, 0.5, 0.183], ["N", 0.6667, 0.8333, 0.183], ["N", 0.5, 0.0, 0.183], ["N", 0.6667, 0.3333, 0.183], ["N", 0.8333, 0.6667, 0.183], ["N", 0.8333, 0.1667, 0.183], ["Ga", 0.0, 0.5, 0.2255], ["Ga", 0.1667, 0.8333, 0.2255], ["Ga", 0.0, 0.0, 0.2255], ["Ga", 0.1667, 0.3333, 0.2255], ["Ga", 0.3333, 0.6667, 0.2255], ["Ga", 0.3333, 0.1667, 0.2255], ["Ga", 0.5, 0.5, 0.2255], ["Ga", 0.6667, 0.8333, 0.2255], ["Ga", 0.5, 0.0, 0.2255], ["Ga", 0.6667, 0.3333, 0.2255], ["Ga", 0.8333, 0.6667, 0.2255], ["Ga", 0.8333, 0.1667, 0.2255], ["N", 0.1667, 0.6667, 0.2394], ["N", 0.3333, 1.0, 0.2394], ["N", 0.1667, 0.1667, 0.2394], ["N", 0.3333, 0.5, 0.2394], ["N", 0.5, 0.8333, 0.2394], ["N", 0.5, 0.3333, 0.2394], ["N", 0.6667, 0.6667, 0.2394], ["N", 0.8333, 1.0, 0.2394], ["N", 0.6667, 0.1667, 0.2394], ["N", 0.8333, 0.5, 0.2394], ["N", 0.0, 0.8333, 0.2394], ["N", 1.0, 0.3333, 0.2394], ["H", 0.3333, 1.0, 0.2616], ["H", 0.1667, 0.1667, 0.2616], ["H", 0.3333, 0.5, 0.2616], ["H", 0.5, 0.8333, 0.2616], ["H", 0.6667, 0.6667, 0.2616], ["H", 0.6667, 0.1667, 0.2616], ["H", 0.8333, 0.5, 0.2616], ["H", 0.0, 0.8333, 0.2616], ["H", 1.0, 0.3333, 0.2616], ["O", 0.2641, 0.1502, 0.814], ["Y", 0.7593, 0.7618, 0.9217], ["Y", 0.207, 0.4037, 0.8581], ["O", 0.6612, 0.9583, 0.7168], ["Y", 0.3556, 0.5069, 0.9325], ["O", 0.1285, 0.1613, 0.8598], ["O", 0.4499, 0.3731, 0.9182], ["Si", 0.0441, 0.7095, 0.7794], ["O", 0.6394, 0.8143, 0.6522], ["O", 0.8691, 0.8213, 0.698], ["O", 0.8937, 0.4201, 0.8961], ["O", 0.3207, 0.1361, 0.6468], ["Si", 0.9534, 0.5842, 0.8857], ["O", 0.3359, 0.6806, 0.9551], ["Y", 0.0927, 0.169, 0.7883], ["O", 0.6753, 0.7234, 0.8335], ["O", 0.9411, 0.9334, 0.8071], ["Y", 0.3376, 0.0561, 0.7816], ["O", 0.6531, 0.4845, 0.8192], ["O", 0.2945, 0.3817, 0.6936], ["O", 0.7123, 0.3061, 0.8514], ["O", 0.9992, 0.0309, 0.9634], ["Y", 0.7722, 0.1075, 0.7524], ["Y", 0.8763, 0.0574, 0.8719], ["O", 0.6504, 0.3652, 0.9613], ["O", 0.9957, 0.5602, 0.7646], ["Y", 0.1454, 0.6665, 0.6757], ["Si", 0.6155, 0.0242, 0.8109], ["O", 0.6501, 0.3256, 0.6514], ["O", 0.7285, 0.1821, 0.7979], ["O", 0.1621, 0.9342, 0.8492], ["Si", 0.4431, 0.0988, 0.9379], ["O", 0.2088, 0.3838, 0.808], ["O", 0.7461, 0.2696, 0.7231], ["O", 0.3276, 0.6323, 0.8277], ["O", 0.8361, 0.6866, 0.6478], ["Y", 0.837, 0.3529, 0.6764], ["O", 0.7486, 0.1589, 0.8916], ["O", 0.3598, 0.9696, 0.9157], ["O", 0.9824, 0.8006, 0.7619], ["O", 0.6608, 0.5634, 0.6924], ["Si", 0.5841, 0.4397, 0.9398], ["O", 0.0991, 0.6507, 0.8686], ["O", 0.4598, 0.007, 0.8198], ["O", 0.2676, 0.6886, 0.715], ["O", 0.844, 0.1624, 0.963], ["O", 0.9999, 0.2669, 0.7606], ["Si", 0.6127, 0.2667, 0.7393], ["Si", 0.6281, 0.6084, 0.8087], ["O", 0.8117, 0.1586, 0.6532], ["Si", 0.1817, 0.9922, 0.6592], ["O", 0.85, 0.8557, 0.879], ["O", 0.9731, 0.6611, 0.8116], ["Si", 0.9854, 0.6585, 0.9511], ["Y", 0.4623, 0.6264, 0.6769], ["O", 0.1983, 0.3629, 0.9599], ["O", 0.3911, 0.1776, 0.864], ["O", 0.8584, 0.0217, 0.9175], ["Y", 0.2467, 0.7862, 0.8352], ["Y", 0.5074, 0.7121, 0.8641], ["O", 0.0256, 0.15, 0.6975], ["Si", 0.8771, 0.8514, 0.7769], ["Si", 0.1303, 0.3081, 0.6831], ["O", 0.0422, 0.9931, 0.6483], ["Y", 0.5673, 0.4088, 0.8741], ["O", 0.5617, 0.2122, 0.9143], ["Si", 0.326, 0.5414, 0.7993], ["Si", 0.8287, 0.2956, 0.8706], ["O", 0.7255, 0.8787, 0.9615], ["Y", 0.46, 0.797, 0.7418], ["Y", 0.7955, 0.9787, 0.6799], ["O", 0.8832, 0.9701, 0.7558], ["O", 0.3933, 0.835, 0.872], ["Y", 0.6104, 0.5402, 0.7381], ["O", 0.476, 0.4845, 0.6465], ["O", 0.0081, 0.6759, 0.9159], ["O", 0.5976, 0.925, 0.7827], ["O", 0.317, 0.6623, 0.6504], ["O", 0.5466, 0.5346, 0.9618], ["O", 0.1817, 0.8522, 0.6464], ["Y", 0.9194, 0.7876, 0.8439], ["O", 0.6699, 0.9942, 0.8422], ["O", 0.4772, 0.5493, 0.793], ["Y", 0.2625, 0.7414, 0.9144], ["O", 0.9198, 0.6008, 0.6938], ["O", 0.7313, 0.6966, 0.7794], ["O", 0.1957, 0.1041, 0.758], ["O", 0.1383, 0.7805, 0.9613], ["O", 0.5479, 0.0694, 0.9591], ["O", 0.3549, 0.1448, 0.9584], ["Y", 0.4699, 0.326, 0.674], ["Y", 0.0567, 0.9946, 0.7217], ["O", 0.2593, 0.5478, 0.8948], ["O", 0.6699, 0.3901, 0.7644], ["O", 0.558, 0.6985, 0.9075], ["O", 0.2966, 0.6003, 0.77], ["O", 0.9552, 0.5014, 0.9602], ["O", 0.5225, 0.3167, 0.7198], ["O", 0.958, 0.2921, 0.8553], ["O", 0.5098, 0.6499, 0.7253], ["O", 0.432, 0.4822, 0.8593], ["O", 0.8637, 0.6895, 0.9616], ["Si", 0.8258, 0.6694, 0.6823], ["O", 0.7067, 0.5314, 0.9166], ["Y", 0.1136, 0.481, 0.7413], ["Y", 0.5114, 0.0642, 0.8738], ["Y", 0.7635, 0.276, 0.9364], ["O", 0.5155, 0.112, 0.7529], ["O", 0.9933, 0.5013, 0.6469], ["O", 0.061, 0.4041, 0.6954], ["Y", 0.7898, 0.411, 0.8039], ["Si", 0.2373, 0.1072, 0.8484], ["O", 0.8339, 0.5885, 0.8675], ["Si", 0.8627, 0.0309, 0.9518], ["O", 0.1262, 0.2993, 0.6483], ["O", 0.2102, 0.8215, 0.7849], ["O", 0.2045, 0.9879, 0.6933]]}, "structure_after_r2scan": {"lattice_angstrom": [[9.567, 5.524, 0.0], [-9.567, 5.524, 0.0], [0.0, 0.0, 46.066]], "sites_fractional": [["Ga", 0.9943, 0.4953, 0.6086], ["Ga", 0.1618, 0.8264, 0.6068], ["Ga", 0.0029, 0.996, 0.6097], ["Ga", 0.1611, 0.3292, 0.6101], ["Ga", 0.3259, 0.6598, 0.6102], ["Ga", 0.3298, 0.1634, 0.6074], ["Ga", 0.4917, 0.4956, 0.608], ["Ga", 0.6602, 0.8244, 0.6125], ["Ga", 0.4984, 0.9972, 0.6022], ["Ga", 0.6619, 0.3317, 0.6108], ["Ga", 0.8306, 0.6643, 0.6077], ["Ga", 0.8317, 0.1638, 0.6132], ["N", 0.1628, 0.6621, 0.5946], ["N", 0.3308, 0.9962, 0.594], ["N", 0.1649, 0.1649, 0.5948], ["N", 0.3247, 0.496, 0.5946], ["N", 0.4964, 0.8282, 0.5959], ["N", 0.4966, 0.3291, 0.5951], ["N", 0.6611, 0.663, 0.5953], ["N", 0.831, 0.9949, 0.5984], ["N", 0.6663, 0.1656, 0.5961], ["N", 0.8268, 0.4952, 0.595], ["N", 0.9987, 0.8305, 0.5937], ["N", 0.993, 0.327, 0.5956], ["Ga", 0.1662, 0.6655, 0.5526], ["Ga", 0.3319, 0.9998, 0.5515], ["Ga", 0.166, 0.167, 0.5528], ["Ga", 0.3314, 0.4989, 0.5528], ["Ga", 0.4997, 0.8305, 0.5527], ["Ga", 0.5003, 0.3333, 0.5528], ["Ga", 0.666, 0.6666, 0.5531], ["Ga", 0.8331, 0.9996, 0.5546], ["Ga", 0.6694, 0.1691, 0.5529], ["Ga", 0.8326, 0.4995, 0.5529], ["Ga", 0.9995, 0.8334, 0.5522], ["Ga", 0.9991, 0.3322, 0.5535], ["N", 0.0, 0.5, 0.5388], ["N", 0.1667, 0.8333, 0.5388], ["N", 0.0, 0.0, 0.5388], ["N", 0.1667, 0.3333, 0.5388], ["N", 0.3333, 0.6667, 0.5388], ["N", 0.3333, 0.1667, 0.5388], ["N", 0.5, 0.5, 0.5388], ["N", 0.6667, 0.8333, 0.5388], ["N", 0.5, 0.0, 0.5388], ["N", 0.6667, 0.3333, 0.5388], ["N", 0.8333, 0.6667, 0.5388], ["N", 0.8333, 0.1667, 0.5388], ["Ga", 0.0, 0.5, 0.4963], ["Ga", 0.1667, 0.8333, 0.4963], ["Ga", 0.0, 0.0, 0.4963], ["Ga", 0.1667, 0.3333, 0.4963], ["Ga", 0.3333, 0.6667, 0.4963], ["Ga", 0.3333, 0.1667, 0.4963], ["Ga", 0.5, 0.5, 0.4963], ["Ga", 0.6667, 0.8333, 0.4963], ["Ga", 0.5, 0.0, 0.4963], ["Ga", 0.6667, 0.3333, 0.4963], ["Ga", 0.8333, 0.6667, 0.4963], ["Ga", 0.8333, 0.1667, 0.4963], ["N", 0.1667, 0.6667, 0.4824], ["N", 0.3333, 1.0, 0.4824], ["N", 0.1667, 0.1667, 0.4824], ["N", 0.3333, 0.5, 0.4824], ["N", 0.5, 0.8333, 0.4824], ["N", 0.5, 0.3333, 0.4824], ["N", 0.6667, 0.6667, 0.4824], ["N", 0.8333, 1.0, 0.4824], ["N", 0.6667, 0.1667, 0.4824], ["N", 0.8333, 0.5, 0.4824], ["N", 0.0, 0.8333, 0.4824], ["N", 1.0, 0.3333, 0.4824], ["Ga", 0.1667, 0.6667, 0.4399], ["Ga", 0.3333, 1.0, 0.4399], ["Ga", 0.1667, 0.1667, 0.4399], ["Ga", 0.3333, 0.5, 0.4399], ["Ga", 0.5, 0.8333, 0.4399], ["Ga", 0.5, 0.3333, 0.4399], ["Ga", 0.6667, 0.6667, 0.4399], ["Ga", 0.8333, 1.0, 0.4399], ["Ga", 0.6667, 0.1667, 0.4399], ["Ga", 0.8333, 0.5, 0.4399], ["Ga", 0.0, 0.8333, 0.4399], ["Ga", 1.0, 0.3333, 0.4399], ["N", 0.0, 0.5, 0.426], ["N", 0.1667, 0.8333, 0.426], ["N", 0.0, 0.0, 0.426], ["N", 0.1667, 0.3333, 0.426], ["N", 0.3333, 0.6667, 0.426], ["N", 0.3333, 0.1667, 0.426], ["N", 0.5, 0.5, 0.426], ["N", 0.6667, 0.8333, 0.426], ["N", 0.5, 0.0, 0.426], ["N", 0.6667, 0.3333, 0.426], ["N", 0.8333, 0.6667, 0.426], ["N", 0.8333, 0.1667, 0.426], ["Ga", 0.0, 0.5, 0.3836], ["Ga", 0.1667, 0.8333, 0.3836], ["Ga", 0.0, 0.0, 0.3836], ["Ga", 0.1667, 0.3333, 0.3836], ["Ga", 0.3333, 0.6667, 0.3836], ["Ga", 0.3333, 0.1667, 0.3836], ["Ga", 0.5, 0.5, 0.3836], ["Ga", 0.6667, 0.8333, 0.3836], ["Ga", 0.5, 0.0, 0.3836], ["Ga", 0.6667, 0.3333, 0.3836], ["Ga", 0.8333, 0.6667, 0.3836], ["Ga", 0.8333, 0.1667, 0.3836], ["N", 0.1667, 0.6667, 0.3697], ["N", 0.3333, 1.0, 0.3697], ["N", 0.1667, 0.1667, 0.3697], ["N", 0.3333, 0.5, 0.3697], ["N", 0.5, 0.8333, 0.3697], ["N", 0.5, 0.3333, 0.3697], ["N", 0.6667, 0.6667, 0.3697], ["N", 0.8333, 1.0, 0.3697], ["N", 0.6667, 0.1667, 0.3697], ["N", 0.8333, 0.5, 0.3697], ["N", 0.0, 0.8333, 0.3697], ["N", 1.0, 0.3333, 0.3697], ["H", 0.3333, 1.0, 0.3475], ["H", 0.1667, 0.1667, 0.3475], ["H", 0.3333, 0.5, 0.3475], ["H", 0.5, 0.8333, 0.3475], ["H", 0.6667, 0.6667, 0.3475], ["H", 0.6667, 0.1667, 0.3475], ["H", 0.8333, 0.5, 0.3475], ["H", 0.0, 0.8333, 0.3475], ["H", 1.0, 0.3333, 0.3475], ["Ga", 0.9992, 0.4984, 0.0007], ["Ga", 0.1681, 0.8299, 0.9996], ["Ga", 0.0075, 0.0062, 0.0023], ["Ga", 0.1736, 0.3371, 0.9975], ["Ga", 0.3352, 0.6697, 0.9953], ["Ga", 0.3349, 0.1642, 0.9978], ["Ga", 0.5043, 0.5055, 0.0016], ["Ga", 0.6734, 0.8392, 0.0003], ["Ga", 0.508, 0.0084, 0.9983], ["Ga", 0.6651, 0.3419, 0.0019], ["Ga", 0.8369, 0.6739, 0.0017], ["Ga", 0.8388, 0.1695, 0.0035], ["N", 0.1688, 0.664, 0.0133], ["N", 0.3358, 0.9974, 0.0127], ["N", 0.1757, 0.1724, 0.0138], ["N", 0.3392, 0.5085, 0.0132], ["N", 0.5037, 0.8384, 0.0115], ["N", 0.4963, 0.3336, 0.0142], ["N", 0.6716, 0.673, 0.0146], ["N", 0.8373, 0.0033, 0.0161], ["N", 0.6719, 0.1756, 0.0138], ["N", 0.8347, 0.5049, 0.0148], ["N", 0.0064, 0.8377, 0.0144], ["N", 0.0056, 0.3369, 0.0138], ["Ga", 0.1679, 0.6663, 0.0557], ["Ga", 0.3335, 0.9996, 0.0555], ["Ga", 0.169, 0.1687, 0.0559], ["Ga", 0.3335, 0.5017, 0.0554], ["Ga", 0.4995, 0.8333, 0.055], ["Ga", 0.4982, 0.3327, 0.0565], ["Ga", 0.6673, 0.6677, 0.0568], ["Ga", 0.8336, 0.9997, 0.0574], ["Ga", 0.6667, 0.1674, 0.0565], ["Ga", 0.8338, 0.5007, 0.0568], ["Ga", 0.0014, 0.8341, 0.0566], ["Ga", 0.002, 0.3345, 0.0563], ["N", 0.0, 0.5, 0.0703], ["N", 0.1667, 0.8333, 0.0703], ["N", 0.0, 0.0, 0.0703], ["N", 0.1667, 0.3333, 0.0703], ["N", 0.3333, 0.6667, 0.0703], ["N", 0.3333, 0.1667, 0.0703], ["N", 0.5, 0.5, 0.0703], ["N", 0.6667, 0.8333, 0.0703], ["N", 0.5, 0.0, 0.0703], ["N", 0.6667, 0.3333, 0.0703], ["N", 0.8333, 0.6667, 0.0703], ["N", 0.8333, 0.1667, 0.0703], ["Ga", 0.0, 0.5, 0.1128], ["Ga", 0.1667, 0.8333, 0.1128], ["Ga", 0.0, 0.0, 0.1128], ["Ga", 0.1667, 0.3333, 0.1128], ["Ga", 0.3333, 0.6667, 0.1128], ["Ga", 0.3333, 0.1667, 0.1128], ["Ga", 0.5, 0.5, 0.1128], ["Ga", 0.6667, 0.8333, 0.1128], ["Ga", 0.5, 0.0, 0.1128], ["Ga", 0.6667, 0.3333, 0.1128], ["Ga", 0.8333, 0.6667, 0.1128], ["Ga", 0.8333, 0.1667, 0.1128], ["N", 0.1667, 0.6667, 0.1267], ["N", 0.3333, 1.0, 0.1267], ["N", 0.1667, 0.1667, 0.1267], ["N", 0.3333, 0.5, 0.1267], ["N", 0.5, 0.8333, 0.1267], ["N", 0.5, 0.3333, 0.1267], ["N", 0.6667, 0.6667, 0.1267], ["N", 0.8333, 1.0, 0.1267], ["N", 0.6667, 0.1667, 0.1267], ["N", 0.8333, 0.5, 0.1267], ["N", 0.0, 0.8333, 0.1267], ["N", 1.0, 0.3333, 0.1267], ["Ga", 0.1667, 0.6667, 0.1691], ["Ga", 0.3333, 1.0, 0.1691], ["Ga", 0.1667, 0.1667, 0.1691], ["Ga", 0.3333, 0.5, 0.1691], ["Ga", 0.5, 0.8333, 0.1691], ["Ga", 0.5, 0.3333, 0.1691], ["Ga", 0.6667, 0.6667, 0.1691], ["Ga", 0.8333, 1.0, 0.1691], ["Ga", 0.6667, 0.1667, 0.1691], ["Ga", 0.8333, 0.5, 0.1691], ["Ga", 0.0, 0.8333, 0.1691], ["Ga", 1.0, 0.3333, 0.1691], ["N", 0.0, 0.5, 0.183], ["N", 0.1667, 0.8333, 0.183], ["N", 0.0, 0.0, 0.183], ["N", 0.1667, 0.3333, 0.183], ["N", 0.3333, 0.6667, 0.183], ["N", 0.3333, 0.1667, 0.183], ["N", 0.5, 0.5, 0.183], ["N", 0.6667, 0.8333, 0.183], ["N", 0.5, 0.0, 0.183], ["N", 0.6667, 0.3333, 0.183], ["N", 0.8333, 0.6667, 0.183], ["N", 0.8333, 0.1667, 0.183], ["Ga", 0.0, 0.5, 0.2255], ["Ga", 0.1667, 0.8333, 0.2255], ["Ga", 0.0, 0.0, 0.2255], ["Ga", 0.1667, 0.3333, 0.2255], ["Ga", 0.3333, 0.6667, 0.2255], ["Ga", 0.3333, 0.1667, 0.2255], ["Ga", 0.5, 0.5, 0.2255], ["Ga", 0.6667, 0.8333, 0.2255], ["Ga", 0.5, 0.0, 0.2255], ["Ga", 0.6667, 0.3333, 0.2255], ["Ga", 0.8333, 0.6667, 0.2255], ["Ga", 0.8333, 0.1667, 0.2255], ["N", 0.1667, 0.6667, 0.2394], ["N", 0.3333, 1.0, 0.2394], ["N", 0.1667, 0.1667, 0.2394], ["N", 0.3333, 0.5, 0.2394], ["N", 0.5, 0.8333, 0.2394], ["N", 0.5, 0.3333, 0.2394], ["N", 0.6667, 0.6667, 0.2394], ["N", 0.8333, 1.0, 0.2394], ["N", 0.6667, 0.1667, 0.2394], ["N", 0.8333, 0.5, 0.2394], ["N", 0.0, 0.8333, 0.2394], ["N", 1.0, 0.3333, 0.2394], ["H", 0.3333, 1.0, 0.2616], ["H", 0.1667, 0.1667, 0.2616], ["H", 0.3333, 0.5, 0.2616], ["H", 0.5, 0.8333, 0.2616], ["H", 0.6667, 0.6667, 0.2616], ["H", 0.6667, 0.1667, 0.2616], ["H", 0.8333, 0.5, 0.2616], ["H", 0.0, 0.8333, 0.2616], ["H", 1.0, 0.3333, 0.2616], ["O", 0.263, 0.1412, 0.814], ["Y", 0.7557, 0.7537, 0.9214], ["Y", 0.1957, 0.3937, 0.8589], ["O", 0.6583, 0.9454, 0.7179], ["Y", 0.3514, 0.5001, 0.9318], ["O", 0.1202, 0.1488, 0.8586], ["O", 0.4449, 0.3651, 0.919], ["Si", 0.0403, 0.6976, 0.7764], ["O", 0.6331, 0.8086, 0.6522], ["O", 0.8538, 0.8062, 0.6988], ["O", 0.8875, 0.4042, 0.8958], ["O", 0.3207, 0.1298, 0.6479], ["Si", 0.9413, 0.5661, 0.885], ["O", 0.3367, 0.6761, 0.9552], ["Y", 0.0881, 0.1564, 0.7899], ["O", 0.6739, 0.7015, 0.8361], ["O", 0.9396, 0.9174, 0.8087], ["Y", 0.3344, 0.0489, 0.7813], ["O", 0.6285, 0.4566, 0.8193], ["O", 0.2814, 0.369, 0.6947], ["O", 0.6967, 0.2818, 0.853], ["O", 0.999, 0.0251, 0.9634], ["Y", 0.7694, 0.0974, 0.7534], ["Y", 0.8727, 0.039, 0.871], ["O", 0.6476, 0.3585, 0.9613], ["O", 0.0284, 0.5802, 0.7548], ["Y", 0.1517, 0.6545, 0.6761], ["Si", 0.6099, 0.0093, 0.8116], ["O", 0.6466, 0.3247, 0.6508], ["O", 0.7256, 0.167, 0.7994], ["O", 0.1598, 0.9244, 0.8491], ["Si", 0.4392, 0.0924, 0.9382], ["O", 0.2001, 0.3729, 0.8088], ["O", 0.7534, 0.2573, 0.7237], ["O", 0.3133, 0.6191, 0.8292], ["O", 0.8525, 0.6975, 0.6459], ["Y", 0.8281, 0.3495, 0.6771], ["O", 0.7407, 0.1404, 0.8926], ["O", 0.3554, 0.9627, 0.9162], ["O", 0.9674, 0.7845, 0.7606], ["O", 0.645, 0.5647, 0.685], ["Si", 0.5805, 0.4329, 0.9402], ["O", 0.079, 0.6401, 0.8652], ["O", 0.4555, 0.9947, 0.8202], ["O", 0.2992, 0.6667, 0.7108], ["O", 0.8422, 0.154, 0.9624], ["O", 0.9988, 0.2531, 0.761], ["Si", 0.6298, 0.2739, 0.7397], ["Si", 0.6203, 0.5925, 0.8099], ["O", 0.8027, 0.154, 0.6531], ["Si", 0.1807, 0.9853, 0.6601], ["O", 0.8581, 0.8422, 0.8792], ["O", 0.9536, 0.6277, 0.8066], ["Si", 0.9807, 0.6497, 0.9504], ["Y", 0.4534, 0.6161, 0.6795], ["O", 0.1931, 0.359, 0.9595], ["O", 0.3835, 0.1678, 0.8648], ["O", 0.859, 0.0099, 0.917], ["Y", 0.2454, 0.7801, 0.835], ["Y", 0.5019, 0.7033, 0.8635], ["O", 0.0133, 0.1411, 0.6972], ["Si", 0.8707, 0.8383, 0.7786], ["Si", 0.1204, 0.2982, 0.6827], ["O", 0.0438, 0.9892, 0.6486], ["Y", 0.5569, 0.398, 0.8747], ["O", 0.5573, 0.2053, 0.9145], ["Si", 0.3169, 0.5315, 0.8007], ["Si", 0.8179, 0.2749, 0.8713], ["O", 0.7248, 0.8717, 0.9613], ["Y", 0.4725, 0.7706, 0.7433], ["Y", 0.7842, 0.9736, 0.6798], ["O", 0.8739, 0.9568, 0.7578], ["O", 0.3855, 0.8242, 0.8726], ["Y", 0.6819, 0.5676, 0.7329], ["O", 0.4488, 0.4689, 0.646], ["O", 0.0007, 0.6602, 0.9149], ["O", 0.5918, 0.9127, 0.783], ["O", 0.3129, 0.6551, 0.6497], ["O", 0.5438, 0.5293, 0.9619], ["O", 0.1827, 0.8459, 0.6473], ["Y", 0.921, 0.7672, 0.8442], ["O", 0.6618, 0.9713, 0.8423], ["O", 0.4699, 0.5482, 0.7966], ["Y", 0.2594, 0.7347, 0.9154], ["O", 0.8836, 0.5805, 0.695], ["O", 0.7258, 0.6848, 0.7817], ["O", 0.1854, 0.0898, 0.7583], ["O", 0.134, 0.7727, 0.9604], ["O", 0.5446, 0.063, 0.9592], ["O", 0.3513, 0.1385, 0.9587], ["Y", 0.469, 0.3271, 0.6743], ["Y", 0.0452, 0.9873, 0.7222], ["O", 0.2438, 0.5381, 0.8958], ["O", 0.7007, 0.4018, 0.7636], ["O", 0.5545, 0.693, 0.9068], ["O", 0.2922, 0.5915, 0.771], ["O", 0.9517, 0.4942, 0.9602], ["O", 0.5613, 0.3369, 0.7173], ["O", 0.9458, 0.2736, 0.8549], ["O", 0.533, 0.6321, 0.7279], ["O", 0.4177, 0.4698, 0.8616], ["O", 0.8613, 0.6839, 0.961], ["Si", 0.8144, 0.6644, 0.679], ["O", 0.7017, 0.5237, 0.9166], ["Y", 0.1209, 0.4612, 0.7406], ["Y", 0.503, 0.0542, 0.8746], ["Y", 0.7583, 0.2649, 0.9366], ["O", 0.5201, 0.1267, 0.7544], ["O", 0.9886, 0.5013, 0.6477], ["O", 0.0552, 0.3989, 0.6944], ["Y", 0.7742, 0.392, 0.8073], ["Si", 0.232, 0.0967, 0.8483], ["O", 0.8169, 0.562, 0.8665], ["Si", 0.8625, 0.023, 0.9513], ["O", 0.1161, 0.2896, 0.648], ["O", 0.1986, 0.8171, 0.7863], ["O", 0.194, 0.9772, 0.6945]]}, "definitions": "The barrier for holes is the channel's valence edge less the insulator's, and that for electrons is the insulator's conduction edge less the channel's. By our own rule, the glass's valence edge passes over one filled level for every 20 anions, which in oxides usually puts it 0.2 to 0.7 eV under the highest, and with nitrogen can put it further. Its conduction edge passes over up to as many empty levels that are spread over fewer than ten atoms.", "run_times": ["r²SCAN and HSE06 on the channel's crystal (4 atoms): 11 s on 16 vCPUs (Intel Xeon).", "melt, quench and vibrations of the glass with PET-MAD, 6 runs (108 atoms): 786 to 2,354 s each on 4 vCPUs (AMD EPYC, Intel Xeon).", "r²SCAN relaxation of the glass in the DFT code, 6 runs (108 atoms): 112 to 362 s each on 16 vCPUs (AMD EPYC, Intel Xeon).", "levels of the glass in the DFT code, once with HSE06 and twice with dielectric-dependent PBE0, 6 runs (108 atoms): 221 to 355 s each on 16 vCPUs (AMD EPYC, Intel Xeon).", "melt and quench of the insulator on the channel with PET-MAD, 10 runs (285 atoms): 1,086 to 1,793 s each on 16 vCPUs (AMD EPYC).", "r²SCAN relaxation of the stack in the DFT code, 10 runs (375 atoms): 290 to 603 s each on 16 vCPUs (AMD EPYC, Intel Xeon)."]}